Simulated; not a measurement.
{"reaction": "PtCl2(tmeda) → PtCl(tmeda) + Cl", "what": "Loss of Cl from dichloro(tetramethylethylenediamine)platinum as a radical, in the gas", "ligands": {"tmeda": "tetramethylethylenediamine"}, "about": "Each species is calculated as one uncharged molecule in vacuum, in its lowest form found, whatever its form in a real solid, liquid or vapour. Molecules are chosen to fill series, and some have never been made.", "series": ["Loss of Cl from MCl2(tmeda) as a radical, in the gas"], "method": {"program": "The DFT code, in Gaussian basis sets, with all electrons and scalar relativity (X2C).", "structures": "Shapes, conformers and spins were searched with the learned potential OrbMol-v2. The lowest few of each spin were then relaxed in PBE0-D3(BJ), which also gave the harmonic vibrations. That used x2c-TZVPPall on C and H, and the energies' basis on other atoms.", "energies": "Single points on those structures, each with a search for lower electronic states, in x2c-TZVPPall (quadruple zeta from K on) with added diffuse functions, and with no counterpoise correction. Open shells are unrestricted, and so is a singlet where that lowers it. Each species has the spin that is lowest in ωB97M-V, which is the main method. ωB97M(2) is a double hybrid. Its second-order term can fail badly for a partly filled d shell, above all in the first row.", "CCSD(T)": "On restricted Hartree–Fock orbitals, in x2c-TZVPPall, plus MP2's change on going to x2c-QZVPPall with added diffuse functions. Hf to Hg instead have cc-pwCVTZ-PP and cc-pwCVQZ-PP, with core potentials. The valence is correlated, with any shells just under it, and the rest is frozen. It isn't extrapolated to a complete basis.", "thermal_terms": "An ideal gas at 1 bar, of rigid rotors with PBE0-D3(BJ)'s unscaled harmonic vibrations. The entropy of modes under about 100 cm⁻¹ is damped by Grimme's formula. Only one conformer counts, so entropies and free energies of floppy molecules are rough. All the methods share these terms, and the spin–orbit shift.", "charges_and_bond_orders": "Intrinsic charges and spin populations come from the DFT code's own form of intrinsic atomic orbitals, and bond orders are Wiberg–Mayer indices in similar orbitals.", "spin_orbit_coupling": "Its shift is that of self-consistent two-component PBE0, in a triple-zeta basis with spin–orbit core potentials on heavy atoms. A light degenerate radical has its first-order lowering instead, and a free F, Cl or Br atom has its hydride's shift plus that lowering (an atom's from the DFT code's built-in PBE atom)."}, "check_against_measurements": "This reaction counts as unchecked, as the check had too few cases like it. On 30 measured transition metals' bond enthalpies (nearly all to F, Cl or methyl, and none of them to Zr or Hf), ωB97M-V is off by a mean of 18 kJ/mol (4.8%), and passes the marks that were set beforehand.", "check_of_the_search": "Of 139 random reactions that were searched again, with 2.5 times the effort and other random starts, 0 of 263 species and 2 of 32 saddles came out over 4 kJ/mol lower. The largest fall in a barrier was 41 kJ/mol (13%). The reaction enthalpies moved by a mean of 0.1 kJ/mol (0.04%). That leaves out 1 whose repeat hadn't ended.", "products_less_reactants": {"enthalpy_at_298_K_kJ_per_mol": {"ωB97M-V": 391.6, "PBE0-D3(BJ)": 391.0, "r²SCAN-D4": 394.1, "ωB97M(2)": 401.8, "CCSD(T)": 391.0}, "agreement": "The 5 values agree on its sign. They span 11 kJ/mol, or 3% of ωB97M-V's.", "its_parts_kJ_per_mol": {"ωB97M-V electronic energy": 401.1, "spin–orbit shift": -4.6, "PBE0-D3(BJ) zero-point energy": -8.5, "heating to 298 K": 3.7}, "PBE0-D3(BJ)_entropy_at_298_K_J_per_mol_K": 160, "ωB97M-V_Gibbs_energy_at_1_bar_kJ_per_mol": {"298 K": 344, "500 K": 312, "700 K": 280}, "D3(BJ)_dispersion's_part_of_PBE0's_value_kJ_per_mol": 13.2}, "the_broken_bond_in_PBE0-D3(BJ)": {"ligand": "Cl", "distances_Å": {"Pt–Cl": 2.276}, "bond_order": 0.56, "relaxed_force_constant_N_per_m": 218, "ligand's_intrinsic_charge_e": -0.52, "ligand's_Bader_charge_e": -0.53, "electronic_energy_to_part_the_unrelaxed_fragments_kJ_per_mol": 418, "their_relaxation_afterwards_kJ_per_mol": {"the rest": -18, "the ligand": 0}}, "ceilings_on_the_rate": {"method": "A rough ceiling, as no path was searched: the equilibrium constant, times the rate at which the two products would rejoin if every collision of hard spheres 5 Å across did so, and at most kT/h. A barrier to rejoining, a change of spin or the need to line up makes the real rate lower, perhaps by powers of ten. It's the forward rate alone, in the high-pressure limit, so a small molecule at a reactor's pressure can be far slower, and a surface far faster. The rates aren't checked against measurements, and an error of 10 kJ/mol changes one 8-fold at 300 °C. The methods share their entropies, whose error can be tenfold too, and isn't in the spread.", "200 °C": {"log10_of_the_rate_per_s": {"ωB97M-V": -25.0, "PBE0-D3(BJ)": -25.0, "r²SCAN-D4": -25.3, "ωB97M(2)": -26.2, "CCSD(T)": -25.0}, "spread_across_methods_in_powers_of_ten": 1.2, "in_ωB97M-V": {"set_by": "the products' parting", "ΔH_kJ_per_mol": 392, "log10_of_the_prefactor_of_exp(−ΔH/RT)_per_s": 18.2}}, "300 °C": {"log10_of_the_rate_per_s": {"ωB97M-V": -17.5, "PBE0-D3(BJ)": -17.5, "r²SCAN-D4": -17.8, "ωB97M(2)": -18.5, "CCSD(T)": -17.5}, "spread_across_methods_in_powers_of_ten": 1.0, "in_ωB97M-V": {"set_by": "the products' parting", "ΔH_kJ_per_mol": 392, "log10_of_the_prefactor_of_exp(−ΔH/RT)_per_s": 18.2}}, "400 °C": {"log10_of_the_rate_per_s": {"ωB97M-V": -12.3, "PBE0-D3(BJ)": -12.2, "r²SCAN-D4": -12.5, "ωB97M(2)": -13.1, "CCSD(T)": -12.2}, "spread_across_methods_in_powers_of_ten": 0.8, "in_ωB97M-V": {"set_by": "the products' parting", "ΔH_kJ_per_mol": 392, "log10_of_the_prefactor_of_exp(−ΔH/RT)_per_s": 18.1}}}, "species": [{"species": "PtCl2(tmeda)", "name": "dichloro(tetramethylethylenediamine)platinum", "formula": "C6H16Cl2N2Pt", "spin": "singlet", "spins_tried": ["singlet", "triplet"], "starts_relaxed": {"by the learned potential": 46, "by DFT, until clearly higher": 3}, "in_PBE0-D3(BJ)": {"bonds_to_the_centre": [{"ligand": "Cl", "count": 2, "distances_Å": {"Pt–Cl": 2.276}, "bond_order": 0.56, "relaxed_force_constant_N_per_m": 218, "ligand's_intrinsic_charge_e": -0.52}, {"ligand": "tmeda", "count": 1, "binds": "by 2 of its 2 possible donor atoms", "distances_Å": {"Pt–N": [2.089, 2.09]}, "sum_of_those_bonds'_orders": 0.75, "ligand's_intrinsic_charge_e": 0.5}], "angles_degrees": {"Cl–Pt–Cl": [92], "Cl–Pt–N": [91, 176], "N–Pt–N": [86]}, "centre's_charge_e": {"intrinsic": 0.53, "Bader": 0.61}, "dipole_moment_D": 11.23, "highest_filled_level_eV": -6.1, "orbital_gap_eV": 5.39, "zero_point_energy_kJ_per_mol": 607.3, "entropy_at_298_K_J_per_mol_K": 484, "strongest_harmonic_infrared_bands_[cm⁻¹,km/mol]": [[355, 55], [840, 40], [1493, 60], [3026, 195], [3050, 82]], "atoms_Å": "Pt 0.000 0.000 0.000; Cl -1.559 -0.783 -1.462; Cl 1.603 0.030 -1.616; C 2.057 1.970 0.918; N 1.335 0.782 1.405; C 2.323 -0.244 1.776; C 0.503 1.170 2.563; C -0.579 0.151 2.800; N -1.376 -0.052 1.572; C -2.090 -1.336 1.676; C -2.371 1.020 1.398; H 2.654 1.685 0.057; H 1.336 2.723 0.607; H 2.694 2.367 1.716; H 2.866 -0.530 0.877; H 3.016 0.155 2.526; H 1.822 -1.125 2.170; H 0.065 2.142 2.337; H 1.127 1.288 3.457; H -0.141 -0.811 3.066; H -1.227 0.460 3.628; H -2.662 -1.491 0.765; H -1.364 -2.142 1.770; H -2.751 -1.323 2.550; H -3.085 1.008 2.229; H -2.886 0.851 0.455; H -1.876 1.987 1.352"}}, {"species": "PtCl(tmeda)", "name": "chloro(tetramethylethylenediamine)platinum", "formula": "C6H16ClN2Pt", "spin": "doublet", "⟨S²⟩_in_ωB97M-V": 0.753, "starts_relaxed": {"by the learned potential": 40, "by DFT, until clearly higher": 1}, "in_PBE0-D3(BJ)": {"bonds_to_the_centre": [{"ligand": "Cl", "count": 1, "distances_Å": {"Pt–Cl": 2.259}, "bond_order": 0.59, "relaxed_force_constant_N_per_m": 212, "ligand's_intrinsic_charge_e": -0.58}, {"ligand": "tmeda", "count": 1, "binds": "by 2 of its 2 possible donor atoms", "distances_Å": {"Pt–N": [2.103, 2.256]}, "sum_of_those_bonds'_orders": 0.68, "ligand's_intrinsic_charge_e": 0.37}], "angles_degrees": {"Cl–Pt–N": [100, 177], "N–Pt–N": [83]}, "centre's_charge_e": {"intrinsic": 0.2, "Bader": 0.24}, "centre's_intrinsic_spin_population": 0.76, "dipole_moment_D": 9.21, "highest_filled_level_eV": -4.79, "orbital_gap_eV": 3.51, "zero_point_energy_kJ_per_mol": 598.8, "entropy_at_298_K_J_per_mol_K": 479, "strongest_harmonic_infrared_bands_[cm⁻¹,km/mol]": [[1488, 32], [1492, 43], [2996, 169], [3004, 151], [3023, 112]], "atoms_Å": "Pt 0.000 0.000 0.000; Cl -1.573 -0.198 -1.609; C 1.212 1.371 2.333; N 1.398 0.132 1.565; C 1.287 -1.006 2.487; C 2.733 0.110 0.933; C 2.787 1.004 -0.285; N 1.766 0.623 -1.258; C 2.163 -0.528 -2.062; C 1.397 1.736 -2.126; H 0.219 1.363 2.777; H 1.280 2.234 1.677; H 1.969 1.447 3.125; H 0.303 -0.992 2.951; H 1.395 -1.933 1.928; H 2.059 -0.949 3.267; H 3.501 0.412 1.659; H 2.936 -0.922 0.648; H 3.792 0.965 -0.726; H 2.604 2.040 0.001; H 3.027 -0.282 -2.696; H 2.414 -1.370 -1.420; H 1.320 -0.823 -2.685; H 2.248 2.054 -2.745; H 1.055 2.571 -1.517; H 0.572 1.421 -2.763"}}, {"species": "Cl", "name": "chlorine atom", "formula": "Cl", "smiles": "[Cl]", "spin": "doublet", "⟨S²⟩_in_ωB97M-V": 0.752}], "run_times": ["search over shapes, conformers and spins, with the learned potential OrbMol-v2, 2 runs (26 to 27 atoms): 168 to 188 s each on 4 vCPUs (AMD EPYC, Intel Xeon).", "PBE0-D3(BJ) relaxations and vibrations, in the DFT code, 2 runs (26 to 27 atoms): 605 to 814 s each on 16 vCPUs (AMD EPYC, Intel Xeon).", "single points in four functionals, with PBE0's charges and bond orders, in the DFT code, 2 runs (26 to 27 atoms): 502 to 523 s each on 16 vCPUs (AMD EPYC).", "PBE0-D3(BJ) relaxations and vibrations, in the DFT code (1 atoms): 5 s on 4 vCPUs (Intel Xeon).", "single points in four functionals, with PBE0's charges and bond orders, in the DFT code (1 atoms): 7 s on 4 vCPUs (Intel Xeon).", "PBE0 single points without and with spin–orbit coupling, in the DFT code, 2 runs (26 to 27 atoms): 55 to 262 s each on 8 vCPUs (AMD EPYC).", "CCSD(T) in a triple-zeta basis, and MP2 in a quadruple-zeta one, in the DFT code, 2 runs (26 to 27 atoms): 77 to 182 s each on one H200.", "PBE0 single points without and with spin–orbit coupling, in the DFT code (2 atoms): 3 s on 4 vCPUs (AMD EPYC).", "CCSD(T) in a triple-zeta basis, and MP2 in a quadruple-zeta one, in the DFT code (1 atoms): 4 s on 4 vCPUs (AMD EPYC).", "PBE0-D3(BJ) single points of the two unrelaxed fragments, in the DFT code (26 atoms): 60 s on 8 vCPUs (AMD EPYC)."]}